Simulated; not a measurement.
{"formula": "Mg2MnAl3S8", "space_group": "R-3m", "property": "orbital make-up of the electronic states", "method": {"name": "r²SCAN, with Löwdin's projections of the states", "program": "our DFT code", "known_error": "In our tests on 61 crystals, our DFT code and VASP agreed within 0.05 eV on a centre and 1 point on a share nine times in ten, but another choice of orbitals often changes a share by 10 to 60% of itself, and typically moves a centre by 0.1 eV, or by 0.3 for an early metal's d and 0.7 for a metal's p."}, "notes": ["Our DFT code projects the states on free atoms' orbitals, made orthogonal by Löwdin's method, and our own script averages over energy, so counts and shares are approximate.", "A shell's centre is the mean energy of the middle 80% of its filled states, over all its element's atoms, and its marks are the means around their 10% and 90% points. Its count includes its share of the bonds, so a formally empty shell has one too.", "Energies are from the Fermi level, and states are counted down to −12 eV, or −17 for Al 3p and S 3p. A shell may have gaps between its marks, so its centre is a mean and needn't be a level. Weight in a distant band can pull a mark far out, and the centre too.", "Densities of states are of both spins, and are converged to about 5%, except beside narrow peaks and in dips. Those at the Fermi level are averaged over about 0.1 eV, so beside a steep edge they take in its tail.", "The rest of the states lies in shells that aren't named, such as most elements' outer s, or in no orbital, as between the atoms. Most metals' empty p shells aren't projected on, so their neighbours' counts and shares take in part of that weight.", "The remaining notes are on the crystal's structure and ground state.", "Without a U, r²SCAN can turn an insulating sulfide or selenide with moments into a metal, as r²SCAN did GaV₄S₈ in our tests, though most such metals had no gap in HSE06 either.", "r²SCAN can give a metal moments that are too large, or that the real one lacks, and can choose the wrong order."], "caution": "The crystal's structure or ground state is in some doubt; see the notes after the results.", "values": {"filled_shells": {"Mn 3d": {"electrons_per_atom": 5.2, "centre_eV": -3.63, "lower_mark_eV": -5.0, "upper_mark_eV": -1.8}, "Al 3p": {"electrons_per_atom": 1.7, "centre_eV": null, "lower_mark_eV": null, "upper_mark_eV": -2.7}, "S 3p": {"electrons_per_atom": 4.9, "centre_eV": -3.4, "lower_mark_eV": -5.9, "upper_mark_eV": -1.7}}, "states_at_the_fermi_level_per_eV_per_atom": 0.14, "mean_states_per_eV_per_atom_in_ranges_from_the_fermi_level": {"−1.5 to 0 eV": 0.11, "−0.3 to 0 eV": 0.11, "0 to 0.3 eV": 0.21, "0 to 1.5 eV": 0.065}, "shares_at_the_fermi_level_percent": {"S 3p": 65, "Mn 3d": 30, "Al 3p": 1, "the rest": 5}, "states_at_the_fermi_level_per_eV_per_atom_of_its_element": {"Mn 3d": 0.58, "Al 3p": 0.004, "S 3p": 0.16}}, "structure": {"cell": {"a": 7.204, "c": 17.741}, "sites": [["Mg", "6c", 0, 0, 0.3749], ["Mn", "3a", 0, 0, 0], ["Al", "9d", 0.5, 0, 0.5], ["S", "6c", 0, 0, 0.2385], ["S", "18h", 0.1519, 0.8481, 0.0892]], "relaxed_in": "r²SCAN", "starting_structure": "a calculated one from the Materials Project"}, "ground_state": {"method": "r²SCAN", "program": "our DFT code", "energy_above_hull_meV_per_atom": 31, "magnetic_order": "ferromagnetic"}, "notes_on_the_results": {"notes": ["Part of Al 3p lies far down, among the s bands, which pull its lower mark down to −13.9 eV, and can pull its centre too, which comes out at −7.83 eV, so neither is given as a value.", "Within 1.5 eV of the Fermi level the density of states, per eV and atom and averaged over about 0.1 eV, is highest (0.61) at the lower end of that range. Unaveraged, it is under 0.002, as in a gap or a very light band, from about +0.37 to +1.27 eV.", "The remaining notes are on the crystal's structure and ground state.", "The Mn ions lie on a symmetry axis and, by a rough count from the net moment, may have their d level partly filled, and no run started from a Jahn–Teller distortion that alternates from ion to ion. So r²SCAN could have missed a gap that needs such a distortion, or an order of the orbitals or charges.", "The ground state's Fermi level lies about 0.4 eV below a gap of about 0.9 eV, with 1 hole between them for every 14 atoms."]}, "run_times": {"this_property": ["Our DFT code, r²SCAN single point with density of states (14 atoms, 6×6×6 k-mesh, 11×11×11 k-mesh for the density of states, spin-polarised): 35 s on 16 vCPUs (AMD EPYC)."]}}